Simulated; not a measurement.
{"formula": "BaBiO2Cl", "space_group": "Cmcm", "property": "orbital make-up of the electronic states", "method": {"name": "r²SCAN, with Löwdin's projections of the states", "program": "our DFT code", "known_error": "In our tests on 61 crystals, our DFT code and VASP agreed within 0.05 eV on a centre and 1 point on a share nine times in ten, but another choice of orbitals often changes a share by 10 to 60% of itself, and typically moves a centre by 0.1 eV, or by 0.3 for an early metal's d and 0.7 for a metal's p."}, "notes": ["Our DFT code projects the states on free atoms' orbitals, made orthogonal by Löwdin's method, and our own script averages over energy, so counts and shares are approximate.", "A shell's centre is the mean energy of the middle 80% of its filled states, over all its element's atoms, and its marks are the means around their 10% and 90% points. Its count includes its share of the bonds, so a formally empty shell has one too.", "What a shell has below the lowest energy that is counted, as in the 2s bands of N, O and F, is left out, so its count can be short.", "Energies are from the valence-band top, and states are counted down to −12 eV, or −17 for Ba 5p and Bi 6s. A shell may have gaps between its marks, so its centre is a mean and needn't be a level. Weight in a distant band can pull a mark far out, and the centre too.", "The shares of the highest filled and the lowest empty state are means over any states that are degenerate with them. Those within 0.3 eV can differ, since a flatter band nearby can outweigh that state.", "The rest of the states lies in shells that aren't named, such as most elements' outer s, or in no orbital, as between the atoms. Most metals' empty p shells aren't projected on, so their neighbours' counts and shares take in part of that weight.", "The empty d shell of Ba is projected on for the shares, and not for the counts.", "The d shell of Ba is wide enough to take in part of the neighbours' states, so its weight in the filled states can be too high.", "These states are calculated without spin–orbit coupling, which would split Ba 5p and Bi 6p.", "The remaining notes are on the crystal's structure and ground state.", "With spin–orbit coupling a gap in r²SCAN is usually too narrow, so it needn't be nearer the real one than the gap without."], "structure": {"cell": {"a": 5.919, "b": 13.066, "c": 5.712}, "sites": [["Ba", "4c", 0, 0.1186, 0.25], ["Bi", "4c", 0, 0.4244, 0.25], ["O", "8e", 0.2743, 0, 0], ["Cl", "4c", 0, 0.7535, 0.25]], "relaxed_in": "r²SCAN", "starting_structure": "a calculated one from the Materials Project"}, "values": {"filled_shells": {"Ba 5p": {"electrons_per_atom": 5.9, "centre_eV": -10.85, "lower_mark_eV": -11.0, "upper_mark_eV": -10.1}, "Bi 6s": {"electrons_per_atom": 1.6, "centre_eV": -8.18, "lower_mark_eV": -9.9, "upper_mark_eV": -1.5}, "Bi 6p": {"electrons_per_atom": 1.5, "centre_eV": -2.92, "lower_mark_eV": -4.1, "upper_mark_eV": -0.8}, "O 2p": {"electrons_per_atom": 5.1, "centre_eV": -1.9, "lower_mark_eV": -4.9, "upper_mark_eV": -0.7}, "Cl 3p": {"electrons_per_atom": 5.8, "centre_eV": -2.19, "lower_mark_eV": -3.0, "upper_mark_eV": -1.6}}, "shares_within_0.3_eV_of_the_valence_band_top_percent": {"O 2p": 65, "Bi 6s": 13, "Bi 6p": 12, "Cl 3p": 4, "Ba 5d": 2, "the rest": 3}, "shares_within_0.3_eV_of_the_conduction_band_bottom_percent": {"Bi 6p": 52, "Ba 5d": 14, "O 2p": 5, "Cl 3p": 3, "Bi 6s": 2, "the rest": 24}, "shares_of_the_highest_filled_state_percent": {"O 2p": 68, "Bi 6s": 13, "Bi 6p": 10, "Cl 3p": 4, "Ba 5d": 2, "the rest": 4}, "shares_of_the_lowest_empty_state_percent": {"Bi 6p": 58, "Ba 5d": 6, "Cl 3p": 3, "the rest": 32}}, "ground_state": {"method": "r²SCAN", "program": "our DFT code", "energy_above_hull_meV_per_atom": 0, "magnetic_order": "none"}, "notes_on_the_results": {"notes": ["The highest energy at which Ba 5p holds most of the states is −10.58 eV, and the next band begins 0.60 eV above that.", "The remaining notes are on the crystal's structure and ground state.", "Without spin–orbit coupling, a wide gap in r²SCAN of an oxide of Bi is typically within about 10% of the measured edge of absorption."]}, "run_times": {"this_property": ["Our DFT code, r²SCAN single point with density of states, 2 runs (10 atoms, 5×5×5 k-mesh, 1,210-point k-mesh for the density of states): 17 to 18 s each on 16 vCPUs (AMD EPYC).", "Of these, the runs added for the analysis of the shells (methods run: r²SCAN) used 4.8 vCPU-minutes.", "Of these, the runs added for the analysis of the band edges (methods run: r²SCAN) used 4.5 vCPU-minutes.", "A calculation may also rest on runs that weren't added for it."]}}